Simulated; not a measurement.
{"formula": "La5IrAu2", "space_group": "Pbam", "property": "orbital make-up of the electronic states", "method": {"name": "r²SCAN, with Löwdin's projections of the states", "program": "our DFT code", "known_error": "In our tests on 61 crystals, our DFT code and VASP agreed within 0.05 eV on a centre and 1 point on a share nine times in ten, but another choice of orbitals often changes a share by 10 to 60% of itself, and typically moves a centre by 0.1 eV, or by 0.3 for an early metal's d and 0.7 for a metal's p."}, "notes": ["Our DFT code projects the states on free atoms' orbitals, made orthogonal by Löwdin's method, and our own script averages over energy, so counts and shares are approximate.", "A shell's centre is the mean energy of the middle 80% of its filled states, over all its element's atoms, and its marks are the means around their 10% and 90% points. Its count includes its share of the bonds, so a formally empty shell has one too.", "Energies are from the Fermi level, and states are counted down to −12 eV, or −17 for La 5d. A shell may have gaps between its marks, so its centre is a mean and needn't be a level. Weight in a distant band can pull a mark far out, and the centre too.", "Densities of states are of both spins, and are converged to about 5%, except beside narrow peaks and in dips. Those at the Fermi level are averaged over about 0.1 eV, so beside a steep edge they take in its tail.", "The rest of the states lies in shells that aren't named, such as most elements' outer s, or in no orbital, as between the atoms. Most metals' empty p shells aren't projected on, so their neighbours' counts and shares take in part of that weight.", "The d shell of La is wide enough to take in part of the neighbours' states, so its weight in the filled states and at the Fermi level can be too high.", "The f shell of La is empty in the free atom, so its count is mixed in from other states, and its weight in the filled states and at the Fermi level depends much on the projection.", "These states are calculated without spin–orbit coupling, which would split Au 5d and Ir 5d."], "caution": "The crystal's structure or ground state is in some doubt; see the notes after the results.", "structure": {"cell": {"a": 9.201, "b": 12.354, "c": 4.241}, "sites": [["La", "2a", 0, 0, 0], ["La", "4g", 0.144, 0.296, 0], ["La", "4h", 0.1784, 0.5796, 0.5], ["Ir", "2c", 0, 0.5, 0], ["Au", "4h", 0.0734, 0.8242, 0.5]], "relaxed_in": "r²SCAN", "starting_structure": "a calculated one from the Alexandria database"}, "values": {"filled_shells": {"La 5d": {"electrons_per_atom": 2.2, "centre_eV": -1.86, "lower_mark_eV": -4.6, "upper_mark_eV": -0.2}, "La 4f": {"electrons_per_atom": 0.2, "centre_eV": -1.97, "lower_mark_eV": -4.6, "upper_mark_eV": -0.1}, "Ir 5d": {"electrons_per_atom": 7.9, "centre_eV": -3.13, "lower_mark_eV": -3.5, "upper_mark_eV": -2.7}, "Au 5d": {"electrons_per_atom": 9.5, "centre_eV": -4.94, "lower_mark_eV": -5.2, "upper_mark_eV": -4.7}}, "states_at_the_fermi_level_per_eV_per_atom": 1.01, "mean_states_per_eV_per_atom_in_ranges_from_the_fermi_level": {"−1.5 to 0 eV": 0.74, "−0.3 to 0 eV": 0.96, "0 to 0.3 eV": 1.21, "0 to 1.5 eV": 1.36}, "shares_at_the_fermi_level_percent": {"La 5d": 71, "La 4f": 8, "Ir 5d": 2, "Au 5d": 2, "the rest": 17}, "states_at_the_fermi_level_per_eV_per_atom_of_its_element": {"La 5d": 1.15, "La 4f": 0.13, "Ir 5d": 0.17, "Au 5d": 0.061}}, "ground_state": {"method": "r²SCAN", "program": "our DFT code", "energy_above_hull_meV_per_atom": 16, "magnetic_order": "none"}, "notes_on_the_results": {"notes": ["Within 1.5 eV of the Fermi level the density of states, per eV and atom and averaged over about 0.1 eV, is highest (1.97) at +1.45 eV. Within 1.5 eV of the Fermi level it is lowest (0.43) at −0.95 eV.", "The remaining notes are on the crystal's structure and ground state.", "The crystal lies 16 meV per atom above another structure of this formula, one built by analogy with a form of La₅IrSb₂, in space group Pnma."]}, "run_times": {"this_property": ["Our DFT code, r²SCAN single point with density of states (16 atoms, 108 k-points, 672-point k-mesh for the density of states): 94 s on 16 vCPUs (AMD EPYC)."]}}